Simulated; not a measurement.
{"formula": "NbFe2Pd9", "space_group": "P4/mmm", "property": "magnetic ground state among collinear orders", "method": {"name": "r²SCAN", "program": "dft", "known_error": "On metals of V to Ni other than oxides and halides in our tests, it told rightly whether a magnet has a net moment or is an antiferromagnet in 82 of 96, made strong magnets' net moments 14% too large on average, and gave moments to 13 of 22 that have no magnetic order. Its competing phases and elements may have used any of our builds. Put on one zero, their energies agreed within 0.13 meV per atom in nine of ten, but about one magnetic run in fifty ended in another state."}, "notes": ["The moments are spins alone, and a site's is that within a sphere whose radius is about 0.4 of its atom's shortest bond.", "A label such as Pd2 counts that element's sites, in the structure's order.", "Plain r²SCAN's moments in the antiferromagnetic metals that we tested were about right where the measured ones are large, but 1 to 2 μB too high where those are about 2 μB or less. Plain r²SCAN also gives moments, small or large, to many metals that have no magnetic order."], "caution": "Some of these results are doubtful; see the notes after them.", "structure": {"cell": {"a": 3.888, "c": 11.685}, "sites": [["Nb", "1a", 0, 0, 0], ["Fe", "2g", 0, 0, 0.3411], ["Pd", "1c", 0.5, 0.5, 0], ["Pd", "2e", 0, 0.5, 0.5], ["Pd", "2h", 0.5, 0.5, 0.333], ["Pd", "4i", 0, 0.5, 0.1665]], "relaxed_in": "r²SCAN", "starting_structure": "a calculated one from the Alexandria database"}, "values": {"magnetic_order": "antiferromagnetic", "kind_of_order_is_decided_in_this_method": true, "net_moment_μB_per_formula_unit": 0.0, "site_moments_μB": {"Fe": [3.64, -3.64], "Pd2": [0.21, -0.21, 0.0], "Pd4": [0.04, -0.04, 0.0]}, "list_of_orders": [{"order": "the ground state's order (spins opposed in none of the Fe–Fe pairs at 3.73 Å, half at 3.89 Å and none at 7.94 Å)", "energy_meV_per_magnetic_atom": -31}, {"order": "spins opposed in none of the Fe–Fe pairs at 3.73 Å, half at 3.89 Å and all at 7.94 Å", "energy_meV_per_magnetic_atom": -26}, {"order": "spins opposed in all of the Fe–Fe pairs at 3.73 Å, none at 3.89 Å and none at 7.94 Å", "energy_meV_per_magnetic_atom": -23}, {"order": "spins opposed in all of the Fe–Fe pairs at 3.73 Å, half at 3.89 Å and none at 7.94 Å", "energy_meV_per_magnetic_atom": -15.7}, {"order": "parallel spins", "energy_meV_per_magnetic_atom": 0}]}, "ground_state": {"method": "r²SCAN", "program": "dft", "energy_above_hull_meV_per_atom": 0}, "notes_on_the_results": {"notes": ["By their coarse meshes of k-points, the list's energies can be several meV off.", "Spins are parallel out to 3.71 Å, and opposed in half of the Fe–Fe pairs at 3.89 Å and in half at 5.38 Å. The spins form alternating (100) layers, 3.9 Å apart.", "This is the lowest state found from 14 collinear starts. The list's distances and energies, per Fe, are from rougher runs with fewer k-points, on the structure relaxed from parallel spins. With the two compared states relaxed and with the full k-points, this state lies 34 meV per Fe below parallel spins. The list leaves out further states, from −8.7 up.", "In its magnetic order, a distortion strains the crystal by up to 0.3%, which is averaged out in the structure that is given."]}}